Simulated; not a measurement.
{"formula": "HfZrRhCu", "space_group": "Amm2", "property": "optical response and colour of a metal", "method": {"name": "r²SCAN", "program": "dft", "known_error": "In our tests on 21 metals, its reflectance near 633 nm missed the measured one by 4 percentage points in the median, but by 19 to 28 in copper, TiN and AuAl₂, and in an earlier test by 38 in VN."}, "notes": ["The spectrum is that of independent particles, without local fields or spin–orbit coupling. The free electrons' damping isn't calculated, but taken as 0.1 eV. The transitions between bands are smeared by 0.1 eV, and their lifetimes, which would smooth peaks and dips, are left out.", "A reflectance is a flat surface's at normal incidence, and the colour is that of its mirror reflection in daylight. They and ε are means over polarisations. The film is free-standing and has that mean ε, and the sunlight is AM1.5G. The sphere is far smaller than the wavelength, and a value for a range is a mean over photon energy.", "r²SCAN puts the filled d bands of Cu too high, so any transitions from them begin too low, in a true metal by some tenths of an eV.", "The lowest plasmon is taken as the first energy at which ε₁ rises through zero with an ε₂ under 2, or under 5 if that zero is sharp. The strongest peak of energy loss can lie far higher. Over 8 eV ε₁ often grazes zero, so the plasmon can be many eV wide, and another zero could have counted. Its energy hasn't been tested against measurement."], "structure": {"cell": {"a": 4.255, "b": 3.262, "c": 10.146}, "sites": [["Hf", "2a", 0, 0, 0], ["Zr", "2b", 0.5, 0, 0.2865], ["Rh", "2b", 0.5, 0, 0.5547], ["Cu", "2a", 0, 0, 0.7255]], "relaxed_in": "r²SCAN", "starting_structure": "a calculated one from the Alexandria database"}, "values": {"unscreened_plasma_energy_of_free_electrons_eV": 3.12, "least_unscreened_plasma_energy_over_polarisations_eV": 2.99, "polarisation_of_plasmon_and_onset": "none, as they are those of the mean ε", "lowest_plasmon_eV": 14.64, "interband_onset_eV": null, "reflectance_percent": {"450 nm": 46, "550 nm": 50, "633 nm": 55, "650 nm": 56}, "permittivity_at_633_nm": {"ε1": -2.4, "ε2": 18}, "interband_ε2": {"0.5 eV": 93, "0.75 eV": 60, "1 eV": 41, "1.25 eV": 37, "1.5 eV": 28, "2 eV": 17, "3 eV": 14, "5 eV": 10}, "plasmonic_quality_−ε1/ε2_at_633_nm": 0.14, "colour_CIELAB": {"L*": 77, "a*": 2, "b*": 4, "C*": 4}, "sunlight_absorbed_by_an_opaque_piece_percent": 41, "daylight_through_a_10_nm_film_percent": 27, "width_of_hyperbolic_range_eV": 0.0, "absorption_of_a_small_sphere_in_water_um2_per_um3": {"400 to 700 nm": 16, "700 to 1350 nm": 4.7}, "mean_interband_ε2_from_800_to_2500_nm": 48}, "ground_state": {"method": "r²SCAN", "program": "dft", "energy_above_hull_meV_per_atom": 34, "magnetic_order": "none"}, "notes_on_the_results": {"notes": ["The free electrons' plasma energy is 3.12 eV (3.0 along a, 3.3 along b and 3.1 along c). The mean ε₁ first rises through zero at 2.20 eV, but with an ε₂ of 16 that is too damped to count as a plasmon. The lowest zero that is sharp, or has little loss, is the plasmon at 14.64 eV.", "The mean ε₂ of the transitions between bands is already over 1 at 0.3 eV, the lowest energy that is looked at, so no onset is given. A clear window, in which it stays under 1 just above the plasmon, is looked for only where the plasmon lies under 5 eV.", "At 633 nm, by axis, ε is −1.6 + 15i along a, −7.8 + 18i along b and 2.2 + 20i along c. Depending on the polarisation, it reflects 51% along a, 62% along b and 52% along c, a contrast of 11 points.", "The absorption of a small sphere of it in water has no strong, clear peak between 0.5 and 5 eV, but rises to 51 μm² per μm³ by 5 eV. The sphere's plasmon needs ε₁ near −3.5 and a small ε₂.", "From 1.60 eV to 3.36 eV, ε₁ is negative for one polarisation and positive for another, and that is the widest of several such stretches. But to count as hyperbolic it has to be larger in size than ε₂ in both, and no such range is 0.05 eV wide. Within that stretch it comes nearest at 2.28 eV, where ε is 3.2 + 15i along a, −3.2 + 14i along b and 2.3 + 18i along c."]}, "run_times": {"this_property": ["r²SCAN single point with independent-particle optics (4 atoms, 864 k-points, 432-point k-mesh for the optics, 75 bands, k·p interpolation between the k-points): 58 s on 4 vCPUs (AMD EPYC)."]}}